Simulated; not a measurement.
{"formula": "K4SnGeSe6", "space_group": "P1", "property": "orbital make-up of the electronic states", "method": {"name": "r²SCAN+rVV10, with Löwdin's projections of the states", "program": "our DFT code", "known_error": "In our tests on 61 crystals, our DFT code and VASP agreed within 0.05 eV on a centre and 1 point on a share nine times in ten, but another choice of orbitals often changes a share by 10 to 60% of itself, and typically moves a centre by 0.1 eV, or by 0.3 for an early metal's d and 0.7 for a metal's p."}, "notes": ["Our DFT code projects the states on free atoms' orbitals, made orthogonal by Löwdin's method, and our own script averages over energy, so counts and shares are approximate.", "A shell's centre is the mean energy of the middle 80% of its filled states, over all its element's atoms, and its marks are the means around their 10% and 90% points. Its count includes its share of the bonds, so a formally empty shell has one too.", "Energies are from the valence-band top, and states are counted down to −17 eV. A shell may have gaps between its marks, so its centre is a mean and needn't be a level. Weight in a distant band can pull a mark far out, and the centre too.", "The shares of the highest filled and the lowest empty state are means over any states that are degenerate with them. Those within 0.3 eV can differ, since a flatter band nearby can outweigh that state.", "The rest of the states lies in shells that aren't named, such as most elements' outer s, or in no orbital, as between the atoms. Most metals' empty p shells aren't projected on, so their neighbours' counts and shares take in part of that weight.", "These states are calculated without spin–orbit coupling, which would split Se 4p and Sn 5p.", "The remaining notes are on the crystal's structure and ground state.", "The gap in r²SCAN+rVV10 is typically 20 to 30% too narrow, by our tests."], "structure": {"cell": {"a": 6.824, "b": 7.455, "c": 8.542, "alpha": 75.07, "beta": 74.06, "gamma": 67.38}, "sites": [["K", "1a", 0, 0, 0], ["K", "1a", 0.211, 0.4115, 0.223], ["K", "1a", 0.4748, 0.7326, 0.4221], ["K", "1a", 0.751, 0.6728, 0.7943], ["Sn", "1a", 0.4655, 0.2654, 0.7969], ["Ge", "1a", 0.7592, 0.141, 0.4189], ["Se", "1a", 0.2579, 0.6135, 0.8234], ["Se", "1a", 0.3967, 0.1495, 0.56], ["Se", "1a", 0.4764, 0.0042, 0.0437], ["Se", "1a", 0.7449, 0.3848, 0.1874], ["Se", "1a", 0.85, 0.2491, 0.6318], ["Se", "1a", 0.9582, 0.8165, 0.3956]], "relaxed_in": "r²SCAN+rVV10", "starting_structure": "a calculated one from the Open Quantum Materials Database"}, "values": {"filled_shells": {"K 3p": {"electrons_per_atom": 6.0, "centre_eV": -12.98, "lower_mark_eV": -13.1, "upper_mark_eV": -12.8}, "Sn 5s": {"electrons_per_atom": 1.2, "centre_eV": -7.55, "lower_mark_eV": -12.9, "upper_mark_eV": -5.9}, "Sn 5p": {"electrons_per_atom": 2.1, "centre_eV": null, "lower_mark_eV": null, "upper_mark_eV": -1.8}, "Ge 4s": {"electrons_per_atom": 1.3, "centre_eV": -8.99, "lower_mark_eV": -13.6, "upper_mark_eV": -6.7}, "Ge 4p": {"electrons_per_atom": 2.3, "centre_eV": null, "lower_mark_eV": null, "upper_mark_eV": -2.1}, "Se 4p": {"electrons_per_atom": 4.8, "centre_eV": -1.32, "lower_mark_eV": -4.1, "upper_mark_eV": -0.2}}, "shares_within_0.3_eV_of_the_valence_band_top_percent": {"Se 4p": 97, "the rest": 2}, "shares_within_0.3_eV_of_the_conduction_band_bottom_percent": {"Se 4p": 52, "Sn 5s": 17, "Ge 4s": 13, "Ge 4p": 3, "Sn 5p": 3, "the rest": 12}, "shares_of_the_highest_filled_state_percent": {"Se 4p": 97, "Sn 5p": 1, "the rest": 2}, "shares_of_the_lowest_empty_state_percent": {"Se 4p": 50, "Sn 5s": 16, "Ge 4s": 14, "Ge 4p": 4, "Sn 5p": 3, "the rest": 12}}, "ground_state": {"method": "r²SCAN+rVV10", "program": "our DFT code", "energy_above_hull_meV_per_atom": 6, "magnetic_order": "none"}, "notes_on_the_results": {"notes": ["Part of Sn 5p lies far down, among the s bands, which pull its lower mark down to −12.1 eV, and can pull its centre too, which comes out at −4.57 eV, so neither is given as a value.", "Part of Ge 4p lies far down, among the s bands, which pull its lower mark down to −12.1 eV, and can pull its centre too, which comes out at −4.97 eV, so neither is given as a value.", "The highest energy at which K 3p holds most of the states is −12.79 eV, and the next band begins 0.45 eV above that."]}, "run_times": {"this_property": ["Our DFT code, r²SCAN+rVV10 single point with density of states (12 atoms, 48 k-points, 504-point k-mesh for the density of states): 2.1 min on 16 vCPUs (Intel Xeon)."]}}